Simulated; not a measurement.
{"formula": "HfTi2C3", "space_group": "P-3m1", "property": "optical response and colour of a metal", "method": {"name": "r²SCAN", "program": "dft", "known_error": "In our tests on 21 metals, its reflectance near 633 nm missed the measured one by 4 percentage points in the median, but by 19 to 28 in copper, TiN and AuAl₂, and in an earlier test by 38 in VN."}, "notes": ["The spectrum is that of independent particles, without local fields or spin–orbit coupling. The free electrons' damping isn't calculated, but taken as 0.1 eV. The transitions between bands are smeared by 0.1 eV, and their lifetimes, which would smooth peaks and dips, are left out.", "A reflectance is a flat surface's at normal incidence, and the colour is that of its mirror reflection in daylight. They and ε are means over polarisations. The film is free-standing and has that mean ε, and the sunlight is AM1.5G. The sphere is far smaller than the wavelength, and a value for a range is a mean over photon energy.", "The lowest plasmon is taken as the first energy at which ε₁ rises through zero with an ε₂ under 2, or under 5 if that zero is sharp. The strongest peak of energy loss can lie far higher. Over 8 eV ε₁ often grazes zero, so the plasmon can be many eV wide, and another zero could have counted. Its energy hasn't been tested against measurement."], "structure": {"cell": {"a": 3.144, "c": 7.669}, "sites": [["Hf", "1a", 0, 0, 0], ["Ti", "2d", "1/3", "2/3", 0.3393], ["C", "1b", 0, 0, 0.5], ["C", "2d", "1/3", "2/3", 0.8221]], "relaxed_in": "r²SCAN", "starting_structure": "a calculated one from the Open Quantum Materials Database"}, "values": {"unscreened_plasma_energy_of_free_electrons_eV": 3.78, "polarisation_of_plasmon_and_onset": "none, as they are those of the mean ε", "lowest_plasmon_eV": 11.06, "interband_onset_eV": null, "reflectance_percent": {"450 nm": 42, "550 nm": 44, "633 nm": 46, "650 nm": 46}, "permittivity_at_633_nm": {"ε1": 4.8, "ε2": 16}, "interband_ε2": {"0.5 eV": 30, "0.75 eV": 32, "1 eV": 26, "1.25 eV": 21, "1.5 eV": 18, "2 eV": 15, "3 eV": 14, "5 eV": 11}, "colour_CIELAB": {"L*": 72, "a*": 0, "b*": 2, "C*": 2}, "sunlight_absorbed_by_an_opaque_piece_percent": 50, "daylight_through_a_10_nm_film_percent": 29, "width_of_hyperbolic_range_eV": 0.0, "absorption_of_a_small_sphere_in_water_um2_per_um3": {"400 to 700 nm": 13, "700 to 1350 nm": 6.2}, "mean_interband_ε2_from_800_to_2500_nm": 26}, "ground_state": {"method": "r²SCAN", "program": "dft", "energy_above_hull_meV_per_atom": 43, "magnetic_order": "none"}, "notes_on_the_results": {"notes": ["The free electrons' plasma energy is 3.78 eV (3.7 across c and 3.9 along c). The mean ε₁ first rises through zero at 0.93 eV, but with an ε₂ of 30 that is too damped to count as a plasmon. The lowest zero that is sharp, or has little loss, is the plasmon at 11.06 eV.", "Up to 8 eV, the mean ε₂ of the transitions between bands has a local peak of 33 at 0.7 eV. It is already over 1 at 0.3 eV, the lowest energy that is looked at, so no onset is given. A clear window, in which it stays under 1 just above the plasmon, is looked for only where the plasmon lies under 5 eV.", "The absorption of a small sphere of it in water has no strong, clear peak between 0.5 and 5 eV, but rises to 43 μm² per μm³ by 5 eV. The sphere's plasmon needs ε₁ near −3.5 and a small ε₂.", "From 0.77 eV to 1.04 eV, ε₁ is negative for one polarisation and positive for another, and that is the widest of several such stretches. But to count as hyperbolic it has to be larger in size than ε₂ in both, and no such range is 0.05 eV wide. Within that stretch it comes nearest at 0.97 eV, where ε is 0.94 + 29i across c and −0.87 + 27i along c."]}, "run_times": {"this_property": ["r²SCAN single point with independent-particle optics (6 atoms, 1,125 k-points, 38 empty bands, k·p interpolation between the k-points): 9.2 min on 4 vCPUs (AMD EPYC)."]}}